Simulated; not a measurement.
{"title": "Selective deposition: binding and first reactions of AlMe₃ [trimethylaluminium] on TiN(111), with a full layer of O in the places of the next N, and H on one O in three", "notation": "A star marks what is bound to the surface. Me is methyl.", "series": [{"series": "Selective deposition: AlMe₃ [trimethylaluminium] on each surface", "what_changes": "the surface"}, {"series": "Selective deposition: each precursor on TiN(111), with a full layer of O in the places of the next N, and H on one O in three", "what_changes": "the precursor"}], "method": {"slab": "The slab was cut from the bulk crystal, with 7 atomic layers, of which 4 are Ti. The lowest 3 are held at the bulk's places. A held layer of O covers its back. For this record DFT relaxed all but the 48 held atoms of the slab's 112 (Ti₄₈N₃₆H₄O₂₄), in a periodic cell of 10.35 by 10.35 Å at 120° (0.93 nm²) that is 30 Å high.", "dft": "Plane-wave PAW DFT, with a cutoff of 540 eV (around which the plane waves fade out), a 3×3 mesh of k-points shifted from Γ by 0.5 and 0.5 of a step, Gaussian smearing of 0.2 eV and a dipole correction. Each gas is one molecule in a box, at the same cutoff. Structures were converged on r²SCAN+rVV10's own forces, to 0.03 eV/Å unless a doubt says otherwise, by our optimiser, in which a learned potential only chooses the next point. Each energy is then a single point with a search for lower electronic states, magnetic ones included. The values in optB88-vdW, rev-vdW-DF2 and RPBE are such single points on r²SCAN+rVV10's structures, and not those methods' own minima or saddles. RPBE has no dispersion term, so can put a state that dispersion binds, as it does a large adsorbed molecule, far too high.", "search_for_poses": "Poses of the whole molecule were proposed by the learned potential PET-MAD-S 1.6.0 and another learned potential, from 240 starts and by brief heating. DFT relaxed 5 of the lowest. The bound state is the lowest that stayed whole, of those and of the reactions' own starts, and a lower one may exist.", "search_for_reactions": "The sorts of reaction were chosen by rule, from the molecule's groups and the face's sites. Each was searched with the potential PET-MAD (PET-MAD-S 1.6, learned from r²SCAN without spin), with D3(BJ) added, from many docked starts at a few sites of each kind and from the lowest poses, by climbing from half-made bonds and by driving them. DFT followed the likeliest paths of the likeliest sorts, going by their tops and by how firmly their products are held. A product is its own path's, and a lower one may lie at another site. A saddle has a negative curvature in DFT, and was followed down on both sides. No barrier was searched for between the gas, the bound state and a path's own start. A lower path, or another reaction altogether, may exist.", "warnings": "The optimiser's points go through the program's interface for dynamics, which can warn of a trajectory's energy whenever the search jumps to an unrelated structure. A real change of electronic state at a given structure shows against its single point, and is then listed as a doubt.", "states": "All of these are r²SCAN+rVV10's, unless a key names another method. An atom's number is its place in the cell, and a bonded neighbour is any atom within about 1.3 times the sum of the covalent radii, which at a saddle can be a mere contact. Energies count from the surface before the step, with any arriving gas far away. An imaginary wavenumber is from DFT's curvature along a direction that the optimiser's model gave, so its size is a lower limit. Where a molecule has no bound empty level, its LUMO is a state of its box. A d band's centre is taken from 10 eV below the Fermi level to 5 eV above. The dipole is the whole cell's, and is positive where its positive end is on top. Lists of vibrations hold the other atoms still, and so can give a smaller imaginary one. Positions are those of the molecule and the atoms that hold it, with the vacuum along +z."}, "known_errors": ["This method's transition states missed our check against measurements: r²SCAN+rVV10 put 18 of 19, mostly of small molecules on silicon and metals, lower against the gas than experiments do, and was off by 0.38 eV on average (76% of their mean size, or 3.7 decades in a rate at 250 °C), and rev-vdW-DF2 by 0.30 eV (59%). A second check judged r²SCAN+rVV10's mean errors by pass marks that we fixed beforehand. Its measurements are mostly of small molecules, and its desorptions mostly of weakly bound ones, near 200 K. The 55 free-energy barriers to desorption from metals were 22% off, mostly too high, which passes, but is no better than guessing one value for all (rev-vdW-DF2 was 30% off, mostly too low, and misses). Without Au and Ag r²SCAN+rVV10's error is 32%, which would miss. The 31 on bare oxides and graphite were 18% off, which passes (rev-vdW-DF2 was 29% off, and misses). The 20 prefactors of desorption were 1.5 decades off, mostly too high, which only just passes, but is no better than guessing one value for all. The 16 free-energy barriers to a first reaction on metals were 26% off, mostly too low, which misses (rev-vdW-DF2 was 26% off, mostly too low, and misses). The 14 free-energy barriers to a layer's decomposition on metals were 51% off, mostly too high, which misses, and is no better than guessing one value for all (rev-vdW-DF2 was 50% off, and misses). The worst was four times too high, in a perfect layer that left its fragments no free site, and 3 more layers gave no value. The 10 chances that a precursor reacts at a collision were 4.2 decades off, too high in 8, which misses, and is no better than guessing one value for all (rev-vdW-DF2 was 4.0 decades off, too high in 8, and misses). About half of those references are our estimates from the dose that saturates a face, whereas the calculation is for its best site. The 12 chances that H₂ or CH₄ reacts at a collision with a metal were 1.6 decades off, too high in 12, which passes (rev-vdW-DF2 was 1.0 decades off, too high in 10, and passes). The 43 full layers' densities were 27% off, which misses. On metals the outcome was right for 42 of 43 molecules that react on heating, and 18 of 27 that leave whole, which misses. Another 5 of its slowest cases hadn't ended. No rate was checked for a precursor of Mo, Ru or Hf, on a native oxide, or for any precursor on a layer.", "In r²SCAN+rVV10, 39 bound states moved by 0.02 eV on average (1% of the binding), and by 0.2 eV at most. The tops of 34 fastest reactions moved by 0.11 eV (11% of the barrier): four were lower by 0.1 to 0.5 eV, and three were higher, the worst by 0.8 and 1.2 eV. Once a slower reaction's top fell by 0.5 eV, which made it the fastest. Both searches share their potentials and their rules for sites, so they can miss the same path.", "Outside the rates, energies are electronic ones, extrapolated to no smearing, with no zero-point, thermal or entropy terms and no spin–orbit coupling. They hold for this slab and coverage, and the slab's size wasn't varied for this case.", "The face is one ideal slab, without steps, defects or impurities other than any that its description names, and it carries one such molecule in each cell.", "These are calculated steps on ideal slabs, and no forecast of whether or where a film grows, even where the methods agree. A rule that we built on such steps called 22 of 50 published cases of selective deposition rightly (44%), where always saying “no selectivity” gets 25.", "Our oxidised TiN ends in a closed, ordered layer, in which each O is bonded to three Ti, with no terminal OH or open Ti. In r²SCAN+rVV10 at 250 °C, eight inhibitors reacted 3 to 26 decades more slowly on it than on our amorphous TiO₂, so a real, disordered oxide on TiN may be far more reactive."], "doubts": ["The full, ordered layer is an idealised ending."], "binding": {"value": {"quantity": "adsorption energy, which is negative where it binds. With its sign turned it's the barrier to desorption, if none lies in the way of adsorption", "eV": {"r²SCAN+rVV10": -1.7, "optB88-vdW": -1.61, "rev-vdW-DF2": -1.46, "RPBE": -0.37}, "agreement": "The slab's 3 methods with dispersion agree on the sign, and span 0.24 eV, or 14% of r²SCAN+rVV10's value. RPBE, without dispersion, has the same sign as r²SCAN+rVV10."}, "relaxed_poses_above_the_lowest_in_r²SCAN+rVV10_eV": "0.00, 0.00, 0.00, 0.01, 0.38. These are the relaxations' own energies, before any search for a lower magnetic state.", "held_by": "1 bond between its Al and the face's O", "shortest_distances_Å": {"its Al to the face's O": 1.91}, "states": {"the surface alone": {"bonded_neighbours_Å": {"Ti83": "O99 1.97, O95 1.97, O93 2.13, N71 2.04, N70 2.12, N67 2.12", "O99": "Ti83 1.97, Ti73 1.97, Ti74 1.97"}, "bader_charges_e": {"Ti83": 1.99, "O99": -1.23}, "work_function_eV": 3.53, "d_band_centres_from_the_fermi_level_eV": {"Ti83": 0.62}, "dipole_e_Å": 1.23}, "the free molecule": {"bonded_neighbours_Å": {"Al113": "C114 1.95, C118 1.95, C122 1.95"}, "bader_charges_e": {"Al113": 2.35}, "homo_lumo_gap_eV": {"r²SCAN+rVV10": 5.74}}, "the bound molecule": {"bonded_neighbours_Å": {"Ti83": "O95 1.98, O99 2.07, O93 2.11, N71 2.04, N67 2.10, N70 2.11", "O99": "Al113 1.91, Ti83 2.07, Ti73 2.07, Ti74 2.07", "Al113": "O99 1.91, C114 1.99, C118 1.99, C122 1.99"}, "bader_charges_e": {"Ti83": 1.96, "O99": -1.45, "Al113": 2.43, "sum over the atoms from the gas": 0.1}, "work_function_eV": 4.53, "dipole_e_Å": 0.72}}, "vibrations": {"method": "r²SCAN+rVV10, harmonic, with imaginary wavenumbers written as negative", "moving_atoms": "C3H9AlO", "zero_point_energy_less_the_reactants_eV": 0.09, "wavenumbers_per_cm": [3045, 3043, 3042, 3032, 3030, 3029, 2961, 2959, 2958, 1492, 1482, 1482, 1473, 1472, 1467, 1204, 1195, 1195, 710, 709, 676, 604, 604, 574, 545, 539, 539, 526, 387, 387, 319, 318, 311, 266, 215, 215, 202, 166, 166, 65, 65, 35]}, "positions_Å": "N67 1.73 8.95 13.06; N70 4.30 7.47 13.07; N71 4.32 10.46 13.07; Ti73 5.97 7.45 14.23; Ti74 6.08 10.41 14.23; Ti83 3.47 9.02 14.23; O93 2.58 7.46 15.34; O95 2.59 10.45 15.26; O99 5.17 8.96 15.41; Al113 5.17 8.96 17.32; C114 6.67 7.84 18.01; H115 7.68 8.25 17.91; H116 6.67 6.78 17.71; H117 6.51 7.81 19.09; C118 3.45 8.22 18.01; H119 3.30 7.14 17.92; H120 2.53 8.75 17.72; H121 3.51 8.38 19.09; C122 5.39 10.82 18.01; H123 6.31 11.35 17.71; H124 4.53 11.50 17.92; H125 5.50 10.69 19.09"}, "reactions": [{"sort": "exchange of its Me with the face's O–H", "equation": "O–H* + AlMe₃ → O–AlMe₂* + CH₄", "reacting_bonds": {"where_the_path's_search_began": "at an O atom bonded to three Ti, with the proton of a neighbour, an OH bonded to three Ti", "bonds_to_form": ["H89–C122", "Al113–O99"], "bonds_to_break": ["O88–H89", "Al113–C122"]}, "outcome": "One saddle was found on the path. The product has a lower form, which a learned potential found and DFT relaxed, and the way to it wasn't calculated.", "values": [{"quantity": "barrier, from the bound molecule to the highest saddle", "eV": {"r²SCAN+rVV10": 0.21, "optB88-vdW": 0.2, "rev-vdW-DF2": 0.18, "RPBE": 0.23}, "agreement": "The slab's 3 methods with dispersion span 0.03 eV, or 14% of r²SCAN+rVV10's value."}, {"quantity": "energy of the highest saddle, from the reactants apart", "eV": {"r²SCAN+rVV10": -1.49, "optB88-vdW": -1.41, "rev-vdW-DF2": -1.28, "RPBE": -0.15}, "agreement": "The slab's 3 methods with dispersion agree on the sign, and span 0.21 eV, or 14% of r²SCAN+rVV10's value. RPBE, without dispersion, has the same sign as r²SCAN+rVV10."}, {"quantity": "reaction energy with all the products on the surface, from the reactants apart", "eV": {"r²SCAN+rVV10": -2.31, "optB88-vdW": -2.31, "rev-vdW-DF2": -2.09, "RPBE": -1.07}, "agreement": "The slab's 3 methods with dispersion agree on the sign, and span 0.22 eV, or 10% of r²SCAN+rVV10's value. RPBE, without dispersion, has the same sign as r²SCAN+rVV10."}, {"quantity": "reaction energy with the by-product in the gas, from the reactants apart", "eV": {"r²SCAN+rVV10": -2.04, "optB88-vdW": -2.06, "rev-vdW-DF2": -1.91, "RPBE": -1.3}, "agreement": "The slab's 3 methods with dispersion agree on the sign, and span 0.15 eV, or 7% of r²SCAN+rVV10's value. RPBE, without dispersion, has the same sign as r²SCAN+rVV10."}, {"quantity": "the same, with the product in its settled form", "eV": {"r²SCAN+rVV10": -2.47, "optB88-vdW": -2.44, "rev-vdW-DF2": -2.3, "RPBE": -1.62}, "agreement": "The slab's 3 methods with dispersion agree on the sign, and span 0.17 eV, or 7% of r²SCAN+rVV10's value. RPBE, without dispersion, has the same sign as r²SCAN+rVV10."}, {"quantity": "desorption energy of the by-product, which includes the surface's relaxation afterwards, with no barrier searched for", "eV": {"r²SCAN+rVV10": 0.27, "optB88-vdW": 0.24, "rev-vdW-DF2": 0.18, "RPBE": -0.23}, "agreement": "The slab's 3 methods with dispersion agree on the sign, and span 0.09 eV, or 33% of r²SCAN+rVV10's value. RPBE, without dispersion, has the opposite sign to r²SCAN+rVV10."}], "notes": ["In the potential, 1 of the 28 paths that were found reached the product with no saddle."], "states": [{"state": "the path's start", "is": "a minimum", "energy_eV": -1.7, "lengths_Å": {"H89–C122": 1.98, "Al113–O99": 1.92, "O88–H89": 0.98, "Al113–C122": 1.99}, "bonded_neighbours_Å": {"O88": "H89 0.98, Ti78 2.10, Ti75 2.10, Ti74 2.11", "H89": "O88 0.98", "O99": "Al113 1.92, Ti83 2.07, Ti74 2.07, Ti73 2.07", "Al113": "O99 1.92, C114 1.99, C118 1.99, C122 1.99", "C122": "H125 1.10, H123 1.10, H124 1.10, Al113 1.99"}, "bader_charges_e": {"O88": -1.34, "H89": 0.64, "O99": -1.45, "Al113": 2.43, "C122": -0.71, "sum over the atoms from the gas": 0.1}, "work_function_eV": 4.53, "dipole_e_Å": 0.72}, {"state": "the saddle", "is": "a saddle", "energy_eV": -1.49, "lengths_Å": {"H89–C122": 1.41, "Al113–O99": 1.85, "O88–H89": 1.19, "Al113–C122": 2.13}, "angles_deg": {"O88–H89–C122": 163, "Al113–C122–H89": 78, "C122–Al113–O99": 115}, "imaginary_wavenumber_per_cm": 931, "bonded_neighbours_Å": {"O88": "H89 1.19, Ti74 2.05, Ti75 2.05, Ti78 2.07", "H89": "O88 1.19", "O99": "Al113 1.85, Ti74 2.08, Ti83 2.08, Ti73 2.10", "Al113": "O99 1.85, C114 1.97, C118 1.98, C122 2.13", "C122": "H124 1.09, H123 1.09, H125 1.10, Al113 2.13"}, "bader_charges_e": {"O88": -1.29, "H89": 0.5, "O99": -1.48, "Al113": 2.44, "C122": -0.66}, "work_function_eV": 4.03, "dipole_e_Å": 0.97}, {"state": "the path's end", "is": "a minimum", "energy_eV": -2.31, "lengths_Å": {"H89–C122": 1.09, "Al113–O99": 1.76, "O88–H89": 2.71, "Al113–C122": 2.76}, "bonded_neighbours_Å": {"O88": "Ti78 1.96, Ti75 1.97, Ti74 1.98", "H89": "C122 1.09", "O99": "Al113 1.76, Ti83 2.11, Ti73 2.13, Ti74 2.14", "Al113": "O99 1.76, C114 1.95, C118 1.95", "C122": "H125 1.09, H124 1.09, H89 1.09, H123 1.09"}, "bader_charges_e": {"O88": -1.23, "H89": 0.01, "O99": -1.53, "Al113": 2.42, "C122": -0.06}, "work_function_eV": 3.3, "dipole_e_Å": 1.35}, {"state": "the surface after the step", "is": "a minimum", "lengths_Å": {"Al113–O99": 1.75}, "bonded_neighbours_Å": {"O88": "Ti75 1.97, Ti78 1.98, Ti74 1.99", "O99": "Al113 1.75, Ti83 2.11, Ti73 2.12, Ti74 2.13", "Al113": "O99 1.75, C114 1.94, C118 1.94"}, "bader_charges_e": {"O88": -1.24, "O99": -1.54, "Al113": 2.41}, "work_function_eV": 3.41, "dipole_e_Å": 1.29}, {"state": "the leaving gas", "is": "a molecule of CH₄", "lengths_Å": {"H89–C122": 1.09}, "bonded_neighbours_Å": {"H89": "C122 1.09", "C122": "H123 1.09, H124 1.09, H89 1.09, H125 1.09"}, "bader_charges_e": {"H89": 0.0, "C122": 0.02}, "homo_lumo_gap_eV": {"r²SCAN+rVV10": 9.73}}, {"state": "the settled product", "bonded_neighbours_Å": {"O88": "Ti78 1.93, Ti74 1.97, Ti75 1.97", "O99": "Al113 1.91, Ti83 2.06, Ti74 2.09, Ti73 2.14", "Al113": "O99 1.91, O95 1.91, C114 1.95, C118 1.99"}, "bader_charges_e": {"O88": -1.22, "O99": -1.45, "Al113": 2.45}, "work_function_eV": 4.24, "dipole_e_Å": 0.86}], "vibrations_at_its_top": {"method": "r²SCAN+rVV10, harmonic, with imaginary wavenumbers written as negative", "moving_atoms": "C3H10AlO2", "zero_point_energy_less_the_reactants_eV": -0.02, "wavenumbers_per_cm": [3105, 3064, 3062, 3055, 3043, 3042, 2982, 2969, 2968, 1492, 1488, 1475, 1474, 1470, 1462, 1446, 1261, 1198, 1193, 1130, 864, 714, 693, 690, 646, 625, 596, 581, 571, 568, 454, 404, 394, 385, 368, 317, 307, 292, 268, 226, 195, 186, 175, 90, 85, 56, 13, -937]}, "positions_Å": {"the saddle": "Ti73 0.80 -1.50 14.23; Ti74 0.91 1.48 14.20; Ti75 -1.77 2.99 14.27; Ti78 0.87 4.50 14.30; Ti83 -1.71 0.06 14.21; O88 -0.01 2.93 15.32; H89 0.00 2.49 16.43; O99 0.00 0.05 15.40; Al113 -0.01 0.32 17.23; C114 1.63 -0.43 18.03; H115 2.56 0.00 17.65; H116 1.67 -1.53 17.94; H117 1.63 -0.25 19.11; C118 -1.68 -0.38 18.02; H119 -1.75 -1.48 17.98; H120 -2.61 0.05 17.62; H121 -1.70 -0.15 19.09; C122 0.01 2.37 17.84; H123 0.90 3.00 17.90; H124 -0.88 2.99 17.93; H125 0.03 1.78 18.77", "the surface after the step": "Ti73 0.82 -1.52 14.20; Ti74 0.90 1.53 14.24; Ti75 -1.73 2.99 14.33; Ti78 0.86 4.47 14.33; Ti83 -1.73 0.06 14.20; O88 -0.01 2.97 15.27; O99 -0.01 0.00 15.41; Al113 -0.02 -0.05 17.16; C114 1.68 -0.16 18.09; H115 2.50 0.32 17.53; H116 1.96 -1.20 18.30; H117 1.62 0.33 19.06; C118 -1.72 -0.14 18.10; H119 -1.98 -1.18 18.36; H120 -2.55 0.30 17.54; H121 -1.64 0.39 19.05"}}], "other_sorts_that_were_searched": [{"sort": "scission of one of its C–H bonds", "equation": "AlMe₃ → C₃H₈Al* + H*, by C–H scission", "outcome": "The potential ranked it behind those above, so DFT didn't follow it."}], "rates": {"about": "Rates are by transition-state theory, from each named method's energies on r²SCAN+rVV10's structures, with a value for each temperature. The spread is the range of the methods' logarithms. rev-vdW-DF2 and optB88-vdW are close kin, so their agreement shows little. Gases are ideal, with their translation, rigid rotation, symmetry number and spin. Calculated vibrations are r²SCAN+rVV10's harmonic ones, of the whole molecule and of the surface's light atoms that it engages. A small imaginary one counts as real, and any under 50 cm⁻¹ is raised to that. Every site is taken to cover 0.2 nm², to match the calculated one, to ignore its neighbours and to trap each molecule that strikes it while it's empty. Desorption follows from that by detailed balance. “At once” marks a constant over kT/h, about 10¹³ s⁻¹, where this theory fails and no spread is given. A reaction's rate is how fast an unreacted site is converted for good, if that were its only reaction. A product can fall back until its by-product leaves, or until a further step uses it up, which is assumed to take a second. Only the time that a site spends unreacted is counted, so a rate can exceed that step's. The rate includes the wait for a molecule, so it can't exceed the collisions, and methods that all reach that limit may still differ on the barrier. Tunnelling, other conformers and a weakly bound molecule's free gliding are left out, so the spread isn't the whole error. These are single steps on an ideal face, and not rates of growth.", "celsius": [150, 250, 350, 450], "gas_pressure_Pa": 10, "log10_collisions_with_a_site_per_second": [4.5, 4.4, 4.4, 4.4], "the_whole_molecule": {"vibrations": "calculated", "entropy_of_adsorption_J_per_mol_K_at_250_C_and_1_bar": -212, "desorption": {"log10_prefactor_per_second_at_250_C": 19.3, "arrhenius_activation_energy_eV_at_250_C": {"r²SCAN+rVV10": 1.6, "rev-vdW-DF2": 1.36, "optB88-vdW": 1.51}, "log10_rate_constant_per_second": {"r²SCAN+rVV10": [0.2, 3.9, 6.3, 8.1], "rev-vdW-DF2": [3.1, 6.2, 8.3, 9.8], "optB88-vdW": [1.3, 4.7, 7.1, 8.7], "spread": [2.9, 2.3, 2.0, 1.7]}}, "log10_share_of_sites_taken_if_it_did_not_react": {"r²SCAN+rVV10": [0.0, -0.1, -1.9, -3.7], "rev-vdW-DF2": [0.0, -1.8, -3.9, -5.4], "optB88-vdW": [0.0, -0.5, -2.7, -4.3], "spread": [0.0, 1.7, 2.0, 1.7]}}, "reactions": [{"equation": "O–H* + AlMe₃ → O–AlMe₂* + CH₄", "vibrations": "calculated", "over_its_transition_state_from_the_bound_molecule": {"log10_prefactor_per_second_at_250_C": 13.0, "arrhenius_activation_energy_eV_at_250_C": {"r²SCAN+rVV10": 0.11, "rev-vdW-DF2": 0.08, "optB88-vdW": 0.1}, "log10_rate_constant_per_second": {"r²SCAN+rVV10": [11.6, 11.9, 12.0, 12.2], "rev-vdW-DF2": [12.0, 12.2, 12.3, 12.4], "optB88-vdW": [11.8, 12.0, 12.1, 12.3], "spread": [0.4, 0.3, 0.3, 0.2]}}, "log10_reverse_rate_constant_per_second": {"r²SCAN+rVV10": [3.3, 4.9, 5.9, 6.7], "rev-vdW-DF2": [3.4, 4.9, 5.9, 6.7], "optB88-vdW": [2.4, 4.1, 5.3, 6.1], "spread": [1.0, 0.8, 0.6, 0.6]}, "desorption_of_its_by_product": {"log10_rate_constant_per_second": {"r²SCAN+rVV10": [12.7, "at once", "at once", "at once"], "rev-vdW-DF2": ["at once", "at once", "at once", "at once"], "optB88-vdW": ["at once", "at once", "at once", "at once"]}}, "log10_chance_that_a_colliding_molecule_reacts_before_it_leaves": {"r²SCAN+rVV10": [0.0, 0.0, 0.0, 0.0], "rev-vdW-DF2": [0.0, 0.0, 0.0, 0.0], "optB88-vdW": [0.0, 0.0, 0.0, 0.0], "spread": [0.0, 0.0, 0.0, 0.0]}, "log10_rate_per_site_per_second": {"r²SCAN+rVV10": [4.5, 4.4, 4.4, 4.4], "rev-vdW-DF2": [4.5, 4.4, 4.4, 4.4], "optB88-vdW": [4.5, 4.4, 4.4, 4.4], "spread": [0.0, 0.0, 0.0, 0.0]}}]}, "run_times": ["placing of the adsorbate's starts, by geometry alone: 4 s on 4 vCPUs (Intel Xeon).", "relaxations with a learned potential, and not DFT, 2 runs (125 atoms): 4 to 44 s each on one shared H100.", "anneals by molecular dynamics, and relaxations with a learned potential, and not DFT, 2 runs (120 to 125 atoms): 35 to 63 s each on one shared H100.", "search for poses with the learned potential PET-MAD-S 1.6.0 and D3 (125 atoms): 1,184 s on 16 vCPUs (Intel Xeon).", "r²SCAN+rVV10 relaxation, with the learned potential PET-MAD choosing the steps, 10 runs (112 to 125 atoms): 161 to 557 s each on 16 vCPUs (AMD EPYC, Intel Xeon).", "r²SCAN+rVV10 single point, with a search for lower electronic states, 9 runs (112 to 125 atoms): 507 to 2,502 s each on 16 vCPUs (AMD EPYC, Intel Xeon).", "r²SCAN+rVV10 relaxation of a molecule in the DFT code, with the learned potential PET-MAD choosing the steps, 2 runs (5 to 13 atoms): 16 to 19 s each on 8 vCPUs (AMD EPYC, Intel Xeon).", "r²SCAN+rVV10 single point of a molecule in the DFT code, with a search for lower electronic states, 2 runs (5 to 13 atoms): 23 to 25 s each on 8 vCPUs (AMD EPYC, Intel Xeon).", "search for the step's paths with the learned potential PET-MAD and D3(BJ), 2 runs (125 atoms): 2,716 to 5,750 s each on 32 vCPUs (Intel Xeon).", "r²SCAN+rVV10 search for saddles and their ends in the DFT code, with the learned potential PET-MAD choosing the steps (125 atoms): 1,577 s on 32 vCPUs (Intel Xeon).", "rev-vdW-DF2 single point, with a search for lower electronic states, 3 runs (112 to 125 atoms): 263 to 844 s each on 16 vCPUs (AMD EPYC, Intel Xeon).", "optB88-vdW single point, with a search for lower electronic states, 3 runs (112 to 125 atoms): 258 to 358 s each on 16 vCPUs (AMD EPYC).", "RPBE single point, with a search for lower electronic states, 3 runs (112 to 125 atoms): 255 to 491 s each on 16 vCPUs (AMD EPYC, Intel Xeon).", "rev-vdW-DF2 single point of a molecule in the DFT code, with a search for lower electronic states, 2 runs (5 to 13 atoms): 15 to 20 s each on 8 vCPUs (AMD EPYC).", "optB88-vdW single point of a molecule in the DFT code, with a search for lower electronic states, 2 runs (5 to 13 atoms): 15 to 19 s each on 8 vCPUs (AMD EPYC).", "RPBE single point of a molecule in the DFT code, with a search for lower electronic states, 2 runs (5 to 13 atoms): 7 to 14 s each on 8 vCPUs (AMD EPYC).", "rev-vdW-DF2 single points on 4 structures in the DFT code, with a search for lower electronic states (125 atoms): 3,086 s on 16 vCPUs (Intel Xeon).", "optB88-vdW single points on 4 structures in the DFT code, with a search for lower electronic states (125 atoms): 1,453 s on 16 vCPUs (AMD EPYC).", "RPBE single points on 4 structures in the DFT code, with a search for lower electronic states (125 atoms): 1,680 s on 16 vCPUs (AMD EPYC).", "r²SCAN+rVV10 force constants by finite differences in the DFT code, 16 runs (112 to 125 atoms): 330 to 3,455 s each on 16 vCPUs (AMD EPYC, Intel Xeon).", "r²SCAN+rVV10 force constants by finite differences in the DFT code, 2 runs (5 to 13 atoms): 151 to 360 s each on 8 vCPUs (AMD EPYC, Intel Xeon)."]}